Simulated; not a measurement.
{"formula": "La2ScPd4Si3", "space_group": "P-4m2", "property": "plasma frequency and Fermi velocity", "method": {"name": "r²SCAN", "program": "The DFT code and BoltzTraP2 26.3.1", "known_error": "In our tests on 28 metals, its plasma frequencies missed the measured ones by 13% in the median and were mostly too high, most of all in the magnets Fe and FeSn, at 1.7 and 2.6 times the measured."}, "notes": ["BoltzTraP2 interpolated the bands from 276 irreducible k-points. The sums over the Fermi surface are at 300 K, without spin–orbit coupling. The plasma frequency is Drude's, unscreened. All electrons are taken to have one mean free path λ, which isn't calculated. Correlations that make electrons heavier are left out."], "values": {"plasma_frequency_eV": 3.42, "rms_fermi_velocity_1e5_m_per_s": 3.26, "resistivity_times_mean_free_path_1e-16_ohm_m2": 16.7, "lowest_plasma_frequency_eV": 2.45, "highest_plasma_frequency_eV": 3.81, "resistivity_times_mean_free_path_along_best_axis_1e-16_ohm_m2": 13.4, "resistivity_times_mean_free_path_along_worst_axis_1e-16_ohm_m2": 31.8}, "structure": {"cell": {"a": 4.294, "c": 10.462}, "sites": [["La", "2g", 0, 0.5, 0.2634], ["Sc", "1a", 0, 0, 0], ["Pd", "1c", 0.5, 0.5, 0.5], ["Pd", "1d", 0, 0, 0.5], ["Pd", "2g", 0, 0.5, 0.8551], ["Si", "1b", 0.5, 0.5, 0], ["Si", "2g", 0, 0.5, 0.6213]], "relaxed_in": "r²SCAN", "starting_structure": "a calculated one from the Alexandria database"}, "ground_state": {"method": "r²SCAN", "program": "dft", "energy_above_hull_meV_per_atom": 41, "magnetic_order": "none"}, "notes_on_the_results": {"notes": ["The plasma frequency is 3.81 eV in the ab plane and 2.45 along c, with a root mean square of 3.42. On their own k-mesh, these sums have 0.81 states per eV and atom at the Fermi level.", "The resistivity times λ is 13.4 × 10⁻¹⁶ Ω m² in the ab plane and 31.8 along c, with a harmonic mean of 16.7."]}, "run_times": {"this_property": ["r²SCAN single point with band energies (10 atoms, 256 k-points, bands at 50 k-points): 24 s on 4 vCPUs (AMD EPYC).", "r²SCAN single point with band energies, 4 runs (10 atoms, 256 k-points): from 15 s (bands at 115 k-points) to 32 s (bands at 320 k-points) on 16 vCPUs (AMD EPYC), summing to 97 s.", "BoltzTraP2, band interpolation and Boltzmann transport, 3 runs (10 atoms): from 4 s (6 bands, 50 irreducible k-points) to 5 s (7 bands, 276 irreducible k-points) on 4 vCPUs (AMD EPYC), summing to 13 s.", "Together these used 28 vCPU-minutes."]}}